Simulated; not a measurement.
{"series": "Al0.67Sc0.33N with 4 Mg on cation sites and 4 X on cation sites, in a cell of 48 formula units, stress-free", "what_changes": "the element X", "about": "These values are gathered from the members' own records, and the series may have further members that aren't given here. A pair of members is compared in the methods that have both. The methods disagree on it if two put it in opposite orders, each by more than any stated margin, and it's otherwise too close to tell if one is within that margin. Signs are counted likewise. A percentage is null where the mean size is within the margin. Agreement between methods doesn't show that they're right.", "quantities": [{"quantity": "the rock salt phase's energy over the wurtzite phase's, in meV per formula unit", "methods_and_checks": ["DFT, from structures that the learned potential PET-MAD proposed. Each semilocal functional has its own relaxations, and any other method is a single point on those of r²SCAN+rVV10. Rock salt's cations are always quasi-random. The nearest checks against measurements follow, for r²SCAN+rVV10. The dopant's share past which rock salt is lower than wurtzite, against where it first appears in films: 33% off on 4 values (mark 25%). This missed our marks. It's 49% against 35 to 40% in AlScN, 37% against 58% in ZnMgO, and 19% against 30% in AlCrN."], "members": [{"member": "Ti", "note": "The wurtzite phase isn't kept in LDA.", "r²SCAN+rVV10": 0.4, "r²SCAN": 46.4, "PBEsol": -58.9, "HSE06": 18.0}, {"member": "Hf", "note": "The wurtzite phase isn't kept in PBEsol and LDA.", "r²SCAN+rVV10": 1.4, "r²SCAN": 47.6, "HSE06": 17.6}, {"member": "Si", "r²SCAN+rVV10": 129.2, "r²SCAN": 174.3, "PBEsol": 54.2, "LDA": 29.4, "HSE06": 140.3}], "agreement": {"margin": 2.0, "all methods": {"on_each_member's_sign": {"agree": 1, "disagree": 1, "too_close_to_tell": 1}, "on_each_pair's_order": {"agree": 2, "disagree": 0, "too_close_to_tell": 1}}, "r²SCAN against r²SCAN+rVV10": {"on_each_member's_sign": {"agree": 1, "disagree": 0, "too_close_to_tell": 2}, "on_each_pair's_order": {"agree": 2, "disagree": 0, "too_close_to_tell": 1}, "mean_difference": 45.8, "mean_absolute_difference_as_percent_of_the_mean_size": 104.8, "mean_absolute_difference_in_changes_between_members_as_percent_of_their_mean_size": 0.9}, "HSE06 against r²SCAN+rVV10": {"on_each_member's_sign": {"agree": 1, "disagree": 0, "too_close_to_tell": 2}, "on_each_pair's_order": {"agree": 2, "disagree": 0, "too_close_to_tell": 1}, "mean_difference": 15.0, "mean_absolute_difference_as_percent_of_the_mean_size": 34.3, "mean_absolute_difference_in_changes_between_members_as_percent_of_their_mean_size": 5.0}, "PBEsol against r²SCAN+rVV10": {"on_each_member's_sign": {"agree": 1, "disagree": 0, "too_close_to_tell": 1}, "on_each_pair's_order": {"agree": 1, "disagree": 0}, "mean_difference": -67.1, "mean_absolute_difference_as_percent_of_the_mean_size": 103.6, "mean_absolute_difference_in_changes_between_members_as_percent_of_their_mean_size": 12.2}}}, {"quantity": "the wurtzite phase's gap, in eV", "methods_and_checks": ["DFT, from structures that the learned potential PET-MAD proposed. Each semilocal functional has its own relaxations, and any other method is a single point on those of r²SCAN+rVV10. The gap counts a defect's level. The nearest checks against measurements follow. The HSE06 gap, against AlScN, AlBN, AlYN and ZnMgO films: 12% off on 13 values (mark 10%); the changes are 39% off; 7 of 8 go the right way. This missed our marks."], "members": [{"member": "Ti", "note": "The wurtzite phase isn't kept in LDA.", "r²SCAN+rVV10": 2.21, "r²SCAN": 2.22, "PBEsol": 1.89, "HSE06": 3.07}, {"member": "Hf", "note": "The wurtzite phase isn't kept in PBEsol and LDA.", "r²SCAN+rVV10": 2.71, "r²SCAN": 2.74, "HSE06": 3.52}, {"member": "Si", "r²SCAN+rVV10": 2.95, "r²SCAN": 2.97, "PBEsol": 2.55, "LDA": 2.51, "HSE06": 3.86}], "agreement": {"margin": 0.03, "all methods": {"on_each_member's_sign": {"agree": 3, "disagree": 0}, "on_each_pair's_order": {"agree": 3, "disagree": 0}}, "r²SCAN against r²SCAN+rVV10": {"on_each_member's_sign": {"agree": 3, "disagree": 0}, "on_each_pair's_order": {"agree": 3, "disagree": 0}, "mean_difference": 0.02, "mean_absolute_difference_as_percent_of_the_mean_size": 0.8, "mean_absolute_difference_in_changes_between_members_as_percent_of_their_mean_size": 2.7}, "HSE06 against r²SCAN+rVV10": {"on_each_member's_sign": {"agree": 3, "disagree": 0}, "on_each_pair's_order": {"agree": 3, "disagree": 0}, "mean_difference": 0.86, "mean_absolute_difference_as_percent_of_the_mean_size": 32.8, "mean_absolute_difference_in_changes_between_members_as_percent_of_their_mean_size": 13.5}, "PBEsol against r²SCAN+rVV10": {"on_each_member's_sign": {"agree": 2, "disagree": 0}, "on_each_pair's_order": {"agree": 1, "disagree": 0}, "mean_difference": -0.36, "mean_absolute_difference_as_percent_of_the_mean_size": 14.0, "mean_absolute_difference_in_changes_between_members_as_percent_of_their_mean_size": 10.8}}}, {"quantity": "the barrier to uniform reversal by the layered hexagonal structure, in meV per formula unit", "methods_and_checks": ["DFT, from structures that the learned potential PET-MAD proposed. Each semilocal functional has its own relaxations, and any other method is a single point on those of r²SCAN+rVV10. A barrier is its top over the starting state, so it leaves out the larger climb from any lower structure on the way. Barriers have no measured values. The nearest checks against measurements follow, for r²SCAN+rVV10. The steepest slope of a uniform reversal's energy against its polarisation, in stress-free cells, against alloy films' coercive fields: 4.0 times as large on 9 values (mark 50%). This missed our marks. In clamped AlScN it's 6 times. Films switch by nuclei and moving walls. That slope's relative changes, against those of coercive fields: the changes are 39% off; 12 of 14 go the right way. This met our marks."], "members": [{"member": "Ti", "note": "The wurtzite phase isn't kept in LDA. Its own record lists a doubt. In PBEsol, the reversed state of the route by the layered hexagonal structure had 1 of its 24 columns turn back.", "r²SCAN+rVV10": 29.0, "r²SCAN": 37.6, "HSE06": 30.0}, {"member": "Hf", "note": "The wurtzite phase isn't kept in PBEsol and LDA.", "r²SCAN+rVV10": 25.9, "r²SCAN": 33.5, "HSE06": 25.5}, {"member": "Si", "r²SCAN+rVV10": 92.4, "r²SCAN": 102.1, "PBEsol": 61.9, "LDA": 53.9, "HSE06": 91.7}], "agreement": {"margin": 2.0, "all methods": {"on_each_member's_sign": {"agree": 3, "disagree": 0}, "on_each_pair's_order": {"agree": 3, "disagree": 0}}, "r²SCAN against r²SCAN+rVV10": {"on_each_member's_sign": {"agree": 3, "disagree": 0}, "on_each_pair's_order": {"agree": 3, "disagree": 0}, "mean_difference": 8.63, "mean_absolute_difference_as_percent_of_the_mean_size": 17.6, "mean_absolute_difference_in_changes_between_members_as_percent_of_their_mean_size": 3.2}, "HSE06 against r²SCAN+rVV10": {"on_each_member's_sign": {"agree": 3, "disagree": 0}, "on_each_pair's_order": {"agree": 3, "disagree": 0}, "mean_difference": -0.0333, "mean_absolute_difference_as_percent_of_the_mean_size": 1.4, "mean_absolute_difference_in_changes_between_members_as_percent_of_their_mean_size": 2.6}}}, {"quantity": "the barrier on the lowest free path found, in meV per formula unit", "methods_and_checks": ["DFT, from structures that the learned potential PET-MAD proposed. Each semilocal functional has its own relaxations, and any other method is a single point on those of r²SCAN+rVV10. A barrier is its top over the starting state, so it leaves out the larger climb from any lower structure on the way. On a free path the rows of atoms needn't reverse in step, so its barrier depends on the cell's size. The main method is r²SCAN+rVV10. The other methods have only the saddle that is highest in the main one. Barriers have no measured values. The nearest checks against measurements follow, for r²SCAN+rVV10. The steepest slope of a uniform reversal's energy against its polarisation, in stress-free cells, against alloy films' coercive fields: 4.0 times as large on 9 values (mark 50%). This missed our marks. In clamped AlScN it's 6 times. Films switch by nuclei and moving walls. That slope's relative changes, against those of coercive fields: the changes are 39% off; 12 of 14 go the right way. This met our marks."], "members": [{"member": "Ti", "note": "The wurtzite phase isn't kept in LDA. Its own record lists a doubt. In r²SCAN and PBEsol no saddle was found near the free path's top, so it has no value there.", "r²SCAN+rVV10": 18.5, "HSE06": 20.0}, {"member": "Hf", "note": "The wurtzite phase isn't kept in PBEsol and LDA.", "r²SCAN+rVV10": 17.3, "r²SCAN": 25.7, "HSE06": 16.4}, {"member": "Si", "r²SCAN+rVV10": 59.0, "r²SCAN": 55.9, "PBEsol": 57.2, "HSE06": 54.9}]}, {"quantity": "the polarisation that reverses by the layered hexagonal structure, in μC/cm²", "methods_and_checks": ["DFT, from structures that the learned potential PET-MAD proposed. Each semilocal functional has its own relaxations, and any other method is a single point on those of r²SCAN+rVV10. The nearest checks against measurements follow, for r²SCAN+rVV10. The polarisation, against the remanent one of AlScN, AlBN, AlYN, AlGdN, GaScN and ZnMgO films: 7% off on 15 values (mark 10%); the changes are 37% off; 6 of 6 go the right way. This met our marks."], "members": [{"member": "Ti", "note": "The wurtzite phase isn't kept in LDA. Its own record lists a doubt. In PBEsol, the reversed state of the route by the layered hexagonal structure had 1 of its 24 columns turn back.", "r²SCAN+rVV10": 96.9, "r²SCAN": 99.9}, {"member": "Hf", "note": "The wurtzite phase isn't kept in PBEsol and LDA.", "r²SCAN+rVV10": 86.9, "r²SCAN": 92.3}, {"member": "Si", "r²SCAN+rVV10": 110.1, "r²SCAN": 111.1, "PBEsol": 108.1, "LDA": 107.8}], "agreement": {"margin": 0.3, "all methods": {"on_each_member's_sign": {"agree": 3, "disagree": 0}, "on_each_pair's_order": {"agree": 3, "disagree": 0}}, "r²SCAN against r²SCAN+rVV10": {"on_each_member's_sign": {"agree": 3, "disagree": 0}, "on_each_pair's_order": {"agree": 3, "disagree": 0}, "mean_difference": 3.13, "mean_absolute_difference_as_percent_of_the_mean_size": 3.2, "mean_absolute_difference_in_changes_between_members_as_percent_of_their_mean_size": 19.0}}}]}